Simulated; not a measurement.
{"formula": "BaZnOS", "space_group": "Cmcm", "property": "a U for most anions' p and metals' d shells, and the gap", "method": {"name": "ACBN0, starting from the crystal as relaxed in r²SCAN", "program": "Octopus 16.4; Quantum ESPRESSO 7.5", "run_in": "PBEsol+U by ACBN0", "as_run": ["Octopus calculated a U, less its J, for each shell below, from its own orbitals and occupations by ACBN0, self-consistently in PBEsol, without spin or spin–orbit coupling and with no atom moved."], "by_quantity": ["band gap: PBEsol with ACBN0's U's"], "in_general": "ACBN0 gives most anions' p shells and most metals' filled or filling d shells a U, from their Hartree–Fock energy, self-consistently in PBEsol without spin–orbit coupling. Its orbitals aren't orthogonalised, which can change gaps by 1 eV. A magnet starts from its ground state's order, and its orbitals' states aren't searched. On 67 crystals, four magnetic, our tests missed measured gaps by 0.5 eV on average, and by up to 2.4. Octopus calculates the U's and the bands, and Quantum ESPRESSO checks the gap with the same U's. Our own scripts read the gaps from them."}, "notes": ["Octopus calculated a U, less its J, for each shell below, from its own orbitals and occupations by ACBN0, self-consistently in PBEsol, without spin or spin–orbit coupling and with no atom moved.", "The band edges were sought on the k-mesh, and at the ground state's own edges and nearest valleys."], "structure": {"cell": {"a": 3.954, "b": 12.904, "c": 6.124}, "sites": [["Ba", "4c", 0, 0.3926, 0.25], ["Zn", "4c", 0, 0.0971, 0.25], ["O", "4a", 0, 0, 0], ["S", "4c", 0, 0.6918, 0.25]], "relaxed_in": "r²SCAN", "starting_structure": "a measured one from the Crystallography Open Database"}, "values": {"band_gap_by_ACBN0_in_eV": 2.79, "mean_U_of_the_most_electronegative_anion's_p_shell_by_ACBN0_in_eV": 2.8}, "notes_on_the_results": {"notes": ["Hubbard U: Zn 3d 9.98, O 2p 2.83 and S 3p 1.69 eV. No other shell gets one. A state counts towards a U by its share on that shell, so the U is smaller, often by half, where the shell's band mixes with another.", "Band gap: those U's give 2.79 eV (Quantum ESPRESSO, which checks it, gives 2.80 eV). It is indirect, and the least direct one is 2.94 eV. In plain PBEsol, on the same structure, the gap is 2.20 eV."]}, "run_times": {"this_calculation": ["Octopus, PBEsol ACBN0 self-consistent DFT+U ground state with a second run without U (8 atoms, 32 k-points, 24×40×36 real-space grid): 4.5 min on 16 vCPUs (AMD EPYC)."]}}